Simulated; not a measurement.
{"formula": "K2Ag3F8", "space_group": "P4/mmm", "property": "electric field gradients and quadrupole couplings", "method": {"name": "r²SCAN", "program": "dft", "known_error": "In our tests on 74 crystals, none a known magnet or with a U, 83 quadrupole couplings lay typically 10% from the measured ones, but small ones can be far off, and in four salts with nearly degenerate d orbitals Fe's Mössbauer splittings were mostly 1.6 to 3 times too large."}, "notes": ["The gradients are for atoms at rest. Vzz is the tensor's principal value of largest size. A coupling is the size of eQVzz/h, for the isotope's tabulated quadrupole moment Q (Stone, IAEA, INDC(NDS)-0833, 2021). A site's number counts its element's sites in the structure's order.", "The gradients are those of the magnetic state, whose order, uneven filling of the orbitals or slight distortion can give a site a gradient or an asymmetry that the structure's symmetry forbids. Where it makes a site's atoms differ, the largest is given. An NQR line leaves out the hyperfine field of that order, which would split it.", "The remaining notes are on the crystal's structure and ground state.", "Without a U, r²SCAN can turn an insulating oxide or halide with moments into a metal.", "r²SCAN can give a metal moments that are too large, or that the real one lacks, and can choose the wrong order."], "caution": "The crystal's structure or ground state is in some doubt; see the notes after the results.", "structure": {"cell": {"a": 4.23, "c": 11.621}, "sites": [["K", "2g", 0, 0, 0.1988], ["Ag", "1c", 0.5, 0.5, 0], ["Ag", "2h", 0.5, 0.5, 0.3778], ["F", "2f", 0, 0.5, 0], ["F", "2h", 0.5, 0.5, 0.1792], ["F", "4i", 0, 0.5, 0.3627]], "relaxed_in": "r²SCAN", "starting_structure": "a calculated one from the Alexandria database"}, "values": {"sites": {"K": {"Vzz_1e21_V_per_m2": -0.09, "asymmetry": 0.0, "Vzz_axis": "along c", "isotope": "39K", "quadrupole_coupling_size_MHz": 0.138, "highest_NQR_line_MHz": 0.069}, "Ag1": {"Vzz_1e21_V_per_m2": 4.42, "asymmetry": 0.0}, "Ag2": {"Vzz_1e21_V_per_m2": -0.56, "asymmetry": 0.0}, "F1": {"Vzz_1e21_V_per_m2": 17.1, "asymmetry": 0.01}, "F2": {"Vzz_1e21_V_per_m2": 14.8, "asymmetry": 0.0}, "F3": {"Vzz_1e21_V_per_m2": 17.9, "asymmetry": 0.07}}}, "ground_state": {"method": "r²SCAN", "program": "dft", "energy_above_hull_meV_per_atom": 25, "magnetic_order": "antiferromagnetic", "kind_of_order_is_decided_in_this_method": false}, "notes_on_the_results": {"notes": ["At Ag1, Ag2, F1, F2 and F3, a coarser mesh of k-points may change the gradient by up to a quarter, or by 0.04 × 10²¹ V/m² where it is small.", "The remaining notes are on the crystal's structure and ground state.", "The magnetic order is undecided, since the lowest states are too close to rank with confidence."]}, "run_times": {"this_property": ["r²SCAN single point with electric field gradients, 2 runs (26 atoms, spin-polarised): 32 s (243 k-points) and 54 s (147 k-points) on 16 vCPUs."]}}